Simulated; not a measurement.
{"formula": "MgTi4GaC2", "space_group": "P-6m2", "property": "relaxed structure and formation energy", "method": {"name": "r²SCAN", "program": "dft", "known_error": "On alloys and other crystals with few anions or none in our tests, it missed measured formation enthalpies by 0.05 eV per atom and volumes by 1.5% on average. Its competing phases and elements may have used any of our builds. Put on one zero, their energies agreed within 0.13 meV per atom in nine of ten, but about one magnetic run in fifty ended in another state."}, "notes": ["A learned potential took the relaxation's first steps, and DFT finished it. No distortion of lower symmetry was looked for, except any that an order of spins or orbitals brings, so the crystal may be unstable against one.", "The hull is built from a list of measured and predicted phases of these elements, in the same method. Most of those were relaxed by a learned potential and then loosely by DFT, which in a few left the potential's cell as it was.", "In our tests the cohesive energies of 22 transition metals missed by 0.4 eV per atom on average, and a compound carries its elements' errors in proportion.", "The states at the Fermi level are averaged over about 0.1 eV.", "A label such as Ti1 counts that element's sites, in the structure's order.", "Our list of phases has no other structure of this formula, so none was compared."], "values": {"formation_energy_eV_per_atom": -0.69, "energy_above_hull_meV_per_atom": 45, "cohesive_energy_eV_per_atom": 5.5, "band_gap_eV": 0.0, "states_at_fermi_level_per_eV_per_atom": 0.46, "unenhanced_sommerfeld_coefficient_mJ_per_K2_per_mol_of_atoms": 1.08, "density_g_per_cm3": 4.42, "volume_Å3_per_atom": 14.53, "magnetic_order": "none", "dimensions_of_bonding": 3, "is_polar": false, "nearest_neighbours_Å": {"Ti–C": 2.1, "Ti–Ga": 2.83, "Mg–Mg": 3.08}, "neighbours": {"Mg": "6 Mg at 3.08 Å and 6 Ti at 3.16 Å [anticuboctahedron]", "Ti1": "3 C at 2.11 Å, 3 Ga at 2.83 Å and 9 Ti (3 at 2.88 and 6 at 3.08 Å)", "Ti2": "3 C at 2.10 Å, 9 Ti (3 at 2.88 and 6 at 3.08 Å) and 3 Mg at 3.16 Å", "Ga": "6 Ti at 2.83 Å and 6 Ga at 3.08 Å [anticuboctahedron]", "C": "6 Ti (3 at 2.10 and 3 at 2.11 Å) [CTi₆ octahedron, angles 86 to 94°]"}, "lowest_mixture_of_other_formulas": [{"formula": "Ti3GaC", "space_group": "Cmcm", "share_of_atoms": 0.521, "formation_energy_eV_per_atom": -0.757, "structure_is_from": "OQMD"}, {"formula": "Ti6C5", "space_group": "C2/m", "share_of_atoms": 0.229, "formation_energy_eV_per_atom": -0.984, "structure_is_from": "Alexandria"}, {"formula": "Ti3GaC2", "space_group": "P6_3/mmc", "share_of_atoms": 0.125, "formation_energy_eV_per_atom": -0.925, "structure_is_by_analogy": true}, {"formula": "Mg", "share_of_atoms": 0.125}], "energy_above_that_mixture_meV_per_atom": 45}, "structure": {"cell": {"a": 3.078, "c": 14.167}, "sites": [["Mg", "1a", 0, 0, 0], ["Ti", "2g", 0, 0, 0.3447], ["Ti", "2h", "1/3", "2/3", 0.1846], ["Ga", "1d", "1/3", "2/3", 0.5], ["C", "2i", "2/3", "1/3", 0.264]], "relaxed_in": "r²SCAN", "before_relaxation": {"source": "a calculated one from the Open Quantum Materials Database", "space_group": "P-6m2", "cell": {"a": 3.087, "c": 14.164}, "sites": [["Mg", "1a", 0, 0, 0], ["Ti", "2g", 0, 0, 0.3441], ["Ti", "2h", "1/3", "2/3", 0.1836], ["Ga", "1d", "1/3", "2/3", 0.5], ["C", "2i", "2/3", "1/3", 0.2633]]}}, "notes_on_the_results": {"notes": ["Through its 3 C, each Ti shares edges with 3 Ti, and corners with 9 Ti (Ti–C–Ti 93 to 180°). That count leaves out Mg and Ga.", "The formation energy is relative to hcp Mg, ω-Ti (lower in r²SCAN than its usual form), α-Ga and graphite.", "No lower state came from starting with parallel or opposed spins."]}, "run_times": {"relaxation_and_ground_state": ["The learned potential PET-MAD, first guess at the structure, which DFT may not use (8 atoms): 13 s on 4 vCPUs (AMD EPYC).", "r²SCAN single point, 8 runs (8 atoms): from 5 s (432 k-points, light settings) to 22 s (432 k-points, spin-polarised, light settings) on 4 vCPUs, summing to 1.8 min.", "r²SCAN single point, 4 runs (16 atoms, spin-polarised, light settings): from 12 s to 20 s (both of those: 216 k-points) on 16 vCPUs (AMD EPYC), summing to 64 s.", "r²SCAN relaxation (8 atoms, 432 k-points, 6 steps): 23 s on 4 vCPUs (Intel Xeon).", "r²SCAN single point with band energies (8 atoms, 507 k-points, bands at 164 k-points): 23 s on 4 vCPUs (AMD EPYC).", "Together these used 28 vCPU-minutes."]}}